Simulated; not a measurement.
{"formula": "ErPdSb", "space_group": "F-43m", "property": "relaxed structure and ground state", "method": {"name": "r²SCAN0", "program": "our DFT code", "in_general": "The crystal is relaxed with density functional theory in our DFT code, a plane-wave PAW code, using r²SCAN0, a hybrid of r²SCAN with a quarter of exact exchange, with spin. DFT starts from a learned potential's guess (PET-MAD or PET-OMat) where that lies near the starting structure, and from the starting structure too where the guess goes far. A few collinear magnetic orders are tried wherever a moment survives, and the relaxation keeps the starting symmetry unless such an order lowers it. All this is at 0 K, for perfectly ordered crystals, without zero-point energy, spin–orbit coupling, a Hubbard U or long-range dispersion forces. Here r²SCAN relaxes each crystal first and searches its magnetic orders. r²SCAN0 then relaxes it again on a coarser k-mesh, and its energy is corrected to the usual mesh by the change that r²SCAN shows between the two. In HSE06, where we tested it, that leaves an error of about 2 meV per atom in an insulator, and up to 20 in a metal. Where both functionals give a crystal no moments and a gap of over 0.15 eV, and r²SCAN shows that the coarser mesh displaces its structure, that is corrected in the same way.", "caveats": ["Holding 4f in the core can leave false steps in formation energy against La and Lu, which keep it in the valence. We haven't measured them in r²SCAN0. A frozen 4f shell overstates the lanthanides' contraction. In our r²SCAN tests against measured cells, insulators' volumes were typically 2% too large with Pr or Nd and 1 to 2% too small with Dy to Tm, against 0.5% too large with Y, La or Lu.", "Our PAW files hold the 4f electrons of Er in the core, as those of a trivalent ion, so its 4f moments and levels are left out unless a method treats that shell by name."]}, "notes": ["Er is calculated as trivalent, with its 4f electrons held in the core, so their moment and levels are left out. Its PAW file is pslibrary's, regenerated by Quantum ESPRESSO 7.5's atomic code with an added f projector that was set by agreement with VASP.", "Holding 4f in the core can leave false steps in formation energy against La and Lu, which keep it in the valence. We haven't measured them in r²SCAN0. A frozen 4f shell overstates the lanthanides' contraction. In our r²SCAN tests against measured cells, insulators' volumes were typically 2% too large with Pr or Nd and 1 to 2% too small with Dy to Tm, against 0.5% too large with Y, La or Lu."], "values": {"volume_Å3_per_atom": 22.79, "density_g_per_cm3": 9.61, "formation_energy_eV_per_atom": -1.452, "band_gap_eV": 1.07, "least_direct_gap_eV": 1.94, "magnetic_order_without_4f_moments": "none"}, "structure": {"cell": {"a": 6.491}, "sites": [["Er", "4a", 0, 0, 0], ["Pd", "4c", 0.25, 0.25, 0.25], ["Sb", "4b", 0.5, 0.5, 0.5]], "relaxed_in": "r²SCAN0", "starting_structure": "a calculated one from the Materials Project", "before_relaxation": {"space_group": "F-43m", "cell": {"a": 6.524}, "sites": [["Er", "4a", 0, 0, 0], ["Pd", "4c", 0.25, 0.25, 0.25], ["Sb", "4b", 0.5, 0.5, 0.5]]}}, "notes_on_the_results": {"notes": ["Relaxed ErPdSb: space group F-43m, 3 atoms in the primitive cell, 22.79 Å³ per atom, 9.61 g/cm³", "Neighbours: Er has 4 Pd at 2.81 Å and 6 Sb at 3.25 Å. Pd has 4 Sb at 2.81 Å and 4 Er at 2.81 Å. Sb has 4 Pd at 2.81 Å and 6 Er at 3.25 Å.", "Formation energy: −1.452 eV per atom, from hcp Er (space group P6_3/mmc, with weak ferromagnetic 5d moments in r²SCAN0), fcc Pd (space group Fm-3m, ferromagnetic in the lowest state that our search found in r²SCAN0, unlike the real metal) and rhombohedral Sb (space group R-3m).", "Magnetism: no moments. Er's 4f moment is left out, since its 4f electrons are held in the core. No lower state with moments came from a search in r²SCAN, or from a start with high spins in r²SCAN0.", "r²SCAN had relaxed the crystal to 23.07 Å³ per atom.", "Band gap (r²SCAN0): 1.07 eV, indirect, from Γ to X. The least direct gap is 1.94 eV, at a point near k = (0.09, 0.04, 0). On this structure r²SCAN's gap is 0.28 eV, and its least direct gap is 1.12 eV. Here k is in the reciprocal axes of the conventional cell."]}, "run_times": {"this_calculation": ["Our DFT code, r²SCAN single point, 6 runs (3 atoms): from 5 s (6×6×6 k-mesh, light settings) to 7 s (8×8×8 k-mesh) on 4 vCPUs, summing to 36 s.", "Our DFT code, r²SCAN relaxation (3 atoms, 7×7×7 k-mesh, 4 steps): 6 s on 4 vCPUs (AMD EPYC).", "Our DFT code, r²SCAN0 single point, 4 runs (3 atoms): from 6 s (6×6×6 k-mesh) to 18 s (5×5×5 k-mesh, spin-polarised) on 16 vCPUs (AMD EPYC), summing to 53 s.", "Our DFT code, r²SCAN0 relaxation (3 atoms, 5×5×5 k-mesh, 4 steps): 25 s on 16 vCPUs (AMD EPYC).", "Our DFT code, r²SCAN single point with band energies, 6 runs (3 atoms, 7×7×7 k-mesh): from 6 s (bands at 11 k-points) to 9 s (bands at 72 k-points) on 4 vCPUs (Intel Xeon), summing to 40 s.", "Our DFT code, r²SCAN0 single point with band energies (3 atoms, 6×6×6 k-mesh, bands at 1 k-point): 16 s on 16 vCPUs (Intel Xeon).", "Together these used 31 vCPU-minutes."]}}